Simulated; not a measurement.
{"formula": "NbW6Mo5", "space_group": "Immm", "property": "electric field gradients and quadrupole couplings", "method": {"name": "r²SCAN", "program": "dft", "known_error": "In our tests on 74 crystals, 83 quadrupole couplings of various elements lay typically 10% from the measured ones, and within 25% four times in five, though small ones can be far off."}, "notes": ["Spin–orbit coupling is left out, which can move the gradients at and beside W. In our tests it moved some heavy elements' by next to nothing, and Bi's in Bi₂Se₃ by over half."], "caution": "Some of these results are doubtful; see the notes after them.", "values": {"sites": null}, "structure": {"cell": {"a": 4.485, "b": 6.337, "c": 13.453}, "sites": [["Nb", "2a", 0, 0, 0], ["W", "4h", 0, 0.2475, 0.5], ["W", "8l", 0, 0.2512, 0.1678], ["Mo", "2d", 0.5, 0, 0.5], ["Mo", "4i", 0, 0, 0.3333], ["Mo", "4j", 0.5, 0, 0.1676]], "relaxed_in": "r²SCAN", "starting_structure": "a calculated one from the Alexandria database"}, "ground_state": {"method": "r²SCAN", "program": "dft", "energy_above_hull_meV_per_atom": 19, "magnetic_order": "none"}, "notes_on_the_results": {"notes": ["The gradients are for atoms at rest. Vzz is the tensor's principal value of largest size, in 10²¹ V/m², and η its asymmetry. C_Q is the size of eQVzz/h, for ⁹³Nb, which has spin 9/2 and Q = −320 mb (Stone, IAEA, INDC(NDS)-0833, 2021). A site's number counts its element's sites in the structure's order. None is given as a value, since a gradient at Nb didn't settle.", "The gradient at Nb didn't settle, since its Vzz of about +0.06 changes by 0.24 on a coarser mesh of k-points.", "Vzz at other sites: W1 +2.00, W2 +1.53, Mo1 −2.56, Mo2 +0.23, Mo3 +1.13. Vzz at W and Mo2 is unsure, since it changes much with the k-points.", "At another element's site that isn't called unsure, a coarser mesh of k-points may change the gradient by up to a quarter, or by 0.04 × 10²¹ V/m² where it is small."]}, "run_times": {"this_property": ["r²SCAN single point with electric field gradients, 2 runs (12 atoms): 11 s (480 k-points) and 12 s (960 k-points) on 16 vCPUs."]}}